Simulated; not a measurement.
{"step": "Rh(CH2CHCH2)3* → Rh(CH2CHCH2)2* + CH2CHCH2*", "face": "MnP-type RhSi(011)", "about": "Part of a network of reactions for the thermal atomic layer deposition of RhSi on itself. The slab was cut from the crystal at rev-vdW-DF2's lattice (a = 5.570, b = 3.107, c = 6.393 Å), and is 7.0 Å thick, with its lowest 50% of atoms held and Si outermost. In rev-vdW-DF2 it had the lowest surface energy of 38 endings of 9 low-index faces that aren't polar, each in its smallest cell, at chemical potentials midway between those of the film's equilibria with its two neighbouring solids. In rev-vdW-DF2's tests of this slab with Cl, CO and an adatom, a finer k-mesh than the energies' moved an energy of adsorption by up to 0.02 eV (1.2%), and more held layers by 0.05 eV (3.8%), where the percentages are of those energies' mean size. The film is taken to be this form of the crystal, though it may grow in another, or be amorphous.", "method": "Plane-wave PAW DFT in our DFT code. rev-vdW-DF2 made the structures and vibrations, from starts that learned potentials proposed, and r²SCAN+rVV10, optB88-vdW and RPBE are single points on those structures. optB88-vdW is close kin to rev-vdW-DF2, so their agreement shows little, and RPBE has no dispersion, so it binds large fragments too weakly. A star marks what is adsorbed. Each fragment is alone in its cell on a clean face, where a film that grows is crowded and rough. Energies are electronic, with no zero-point energy unless they say so. The slab is Rh48Si48, with its lowest 48 atoms held, in a cell of 1.58 nm² by 27.5 Å, with a dipole correction. Its k-mesh is 2×2 shifted for structures and 2×2 shifted for energies, which are extrapolated from a Gaussian smearing of 0.2 eV. Each energy had a search for lower electronic states. rev-vdW-DF2's also tested for a magnet, and the other methods have spin only where it found one. Wavenumbers are with the slab held still, so by the reduced mass the stretch of a bond to one of its atoms is too low, by up to about half where that atom is much the lighter. Reactants and products are each at their lowest found, and apart, from runs that aren't among those timed here. For a metal complex that any cycle doses, a whole silane, H2, O2, O3 and N2O, that is only among the forms in which it lands from the gas. Free molecules and solids were relaxed in rev-vdW-DF2 too, in cells and meshes of their own, and each method has one cutoff for them and the slab. Atoms count as bonded within 1.22 times the sum of their covalent radii plus 0.1 Å, and hollows of different stacking aren't told apart.", "search": "The learned potential PET-MAD began 32 scans, and refined the lowest, which it also tried at 24 other places. Another learned potential climbed from 32 copies of the lowest tops. DFT tried 4 of the lowest paths, and a lower one may exist. Moves between sites and conformers are taken to be faster than the step. One calculator jumped between all these structures, which is the likely cause of any warning on its trajectory's energy.", "known_errors": ["Against 15 barriers of small molecules on Ru, Rh, Ir and NiAl, derived from measurements (three are those of functionals that match molecular beams, one of them RPBE), the mean absolute error was 0.41 eV (46% of the mean size) in rev-vdW-DF2, 0.50 (55%) in r²SCAN+rVV10, 0.35 (39%) in optB88-vdW and 0.16 (18%) in RPBE. On average rev-vdW-DF2 put the 7 from the gas 0.56 eV (77%) too low, the 5 splittings on the surface 0.29 eV (31%) too low and the 3 recombinations 0.28 eV (22%) too high. In rev-vdW-DF2, 29 differences between them of over 0.2 eV (0.87 on average) were 58% off, and 86% had the right sign. So rev-vdW-DF2 missed our pass mark (0.2 eV and 25%, with differences under 50% off and 85% right in sign). RPBE met it. Trends between faces are barely tested. No measured case had a halogen, a precursor or a large ligand, or was on Mo or a silicide.", "In all 26 whole reactions that were checked against tabulated enthalpies (of metal halides, carbonyls and RuO₄), all four methods put the way from the gaseous precursor to the film too far uphill, by a mean 1.6 to 1.9 eV a molecule (47% to 57% of the mean size). Their spread doesn't show this error, and how it's shared among the steps is unknown.", "A random 162 steps were searched again on PET-MAD alone, about three times as hard and from another seed. In rev-vdW-DF2 its top was over 0.1 eV lower (about 14% of a typical barrier) in 24, and that much higher in 11. Only 10 of the lower ones were converged saddles that lead to the products, and those were at most 0.5 eV lower.", "As a test of the program alone, VASP made r²SCAN+rVV10 single points on the same structures for 1099 steps of smaller fragments without spin. Its barriers differed from our DFT code's by a mean 0.004 eV (0.6% of their mean size), and by at most 0.03."], "outcome": "On the lowest proposed path DFT found no saddle, and its products relaxed straight back to the reactants. The path may rise further, so the barrier is a lower bound for it. The top is no stationary point: DFT relaxed it with its reacting coordinates held where PET-MAD's path was highest, and with springs on any other bond within the adsorbate that was about to part.", "top_above_the_reactants_eV": {"rev-vdW-DF2": 0.27, "r²SCAN+rVV10": 0.31, "optB88-vdW": 0.26, "RPBE": 0.19, "range": "0.12 eV, 47% of their mean size (0.05 eV without RPBE)"}, "top_above_the_free_molecule_eV": {"rev-vdW-DF2": -1.01, "r²SCAN+rVV10": -1.2, "optB88-vdW": -1.16, "RPBE": 0.0, "range": "1.20 eV, 142% of their mean size (0.19 eV without RPBE)", "signs": "too near zero to tell"}, "reaction_energy_eV": {"rev-vdW-DF2": -2.28, "r²SCAN+rVV10": -2.45, "optB88-vdW": -2.18, "RPBE": -1.6, "range": "0.85 eV, 40% of their mean size (0.27 eV without RPBE)", "signs": "agree"}, "rates": {"about": "By transition-state theory, at kT/h over the highest in free energy of the top and the two sides, with no tunnelling, diffusion or count of equivalent paths. Where two fragments meet, a constant is per site, and is to be multiplied by both coverages. The adsorbate's atoms vibrate harmonically on a rigid slab, with imaginary modes and those under 50 cm⁻¹ raised to that, which understates the entropy of what is loosely bound.", "°C": [200, 300, 400], "forward": {"rev-vdW-DF2_zero_point_change_to_the_top_eV": -0.02, "rev-vdW-DF2_prefactor_over_the_top_at_300_°C_per_s": "5.4e+12", "log10_rate_constant_per_s": {"rev-vdW-DF2": [10.0, 10.5, 10.9], "r²SCAN+rVV10": [9.6, 10.2, 10.6], "optB88-vdW": [10.1, 10.6, 10.9], "RPBE": [10.9, 11.2, 11.5], "range": [1.3, 1.0, 0.9], "range_without_RPBE": [0.5, 0.4, 0.3]}}, "backward": {"rev-vdW-DF2_zero_point_change_to_the_top_eV": -0.02, "rev-vdW-DF2_prefactor_over_the_top_at_300_°C_per_s": "3.3e+13", "log10_rate_constant_per_s": {"rev-vdW-DF2": [-13.4, -8.7, -5.4], "r²SCAN+rVV10": [-15.7, -10.6, -7.0], "optB88-vdW": [-12.3, -7.8, -4.6], "RPBE": [-5.4, -2.1, 0.3], "range": [10.3, 8.5, 7.3], "range_without_RPBE": [3.4, 2.8, 2.4]}}, "from_the_gas": {"about": "Of an ideal gas that is trapped at every collision, and then either leaves or takes this step, on 15 sites a nm².", "collisions_per_site_and_s_at_10_Pa": [5400.0, 4900.0, 4500.0], "log10_chance_per_collision": {"rev-vdW-DF2": [0.0, 0.0, 0.0], "r²SCAN+rVV10": [0.0, 0.0, 0.0], "optB88-vdW": [0.0, 0.0, 0.0], "RPBE": [-5.5, -5.4, -5.3], "range": [5.5, 5.4, 5.3], "range_without_RPBE": [0.0, 0.0, 0.0]}}}, "in_rev-vdW-DF2": {"apart": {"Rh(CH2CHCH2)3*": "C to 1 Si (×2)", "Rh(CH2CHCH2)2*": "Rh to 4 Rh and 2 Si; C to 1 Si (×2)", "CH2CHCH2*": "C to 1 Si (×2)"}, "along_the_path": {"before": {"eV_against_the_top_on_the_structures_mesh": -0.25, "parting_Rh1–C21_Å": 2.13, "bonded": "C to 1 Si (×2)"}, "top": {"eV_against_the_top_on_the_structures_mesh": 0.0, "parting_Rh1–C21_Å": 2.19, "bonded": "C to 1 Si (×2)"}}, "at_the_top": {"bonds_to_the_slab_Å": {"C2–Si(s)": [1.95], "C7–Si(s)": [1.95]}, "own_bonds_Å": {"Rh1–C5": 2.15, "C2–C5": 1.51, "C5–C7": 1.51, "Rh1–C10": 2.19, "Rh1–C13": 2.1, "C10–C13": 1.42, "Rh1–C15": 2.14, "C13–C15": 1.43, "Rh1–C18": 2.2, "Rh1–C21": 2.19, "C18–C21": 1.42, "Rh1–C23": 2.27, "C21–C23": 1.4}, "bader_charge_e": -1.06, "bader_charges_e": {"Rh1": 0.46, "C2": -0.62, "C5": -0.09, "C7": -0.59, "C10": -0.11, "C13": -0.08, "C15": -0.08, "C18": -0.11, "C21": -0.07, "C23": -0.11}, "work_function_eV": {"clean": 4.84, "with_it": 4.41}, "largest_move_of_a_slab_atom_Å": 0.3, "wavenumbers_cm-1": "62i 28 38 43 72 79 104 126 154 174 193 226 286 348 355 362 366 384 409 474 483 507 565 606 661 705 711 735 741 753 842 854 893 896 904 908 923 933 949 978 996 1012 1013 1033 1062 1104 1160 1172 1197 1204 1219 1327 1359 1372 1379 1386 1450 1462 1465 1500 2794 2860 2929 2954 2959 2988 3000 3028 3031 3039 3041 3082 3106 3123 3129", "structure_Å": "Rh1 0.00 0.00 4.18; C2 -1.69 0.00 2.14; H3 -2.64 0.37 2.57; H4 -1.48 -1.00 2.59; C5 -0.55 0.96 2.33; H6 0.31 0.69 1.69; C7 -0.82 2.44 2.17; H8 -1.80 2.76 2.58; H9 -0.04 3.05 2.65; C10 1.17 -1.84 4.12; H11 0.67 -2.75 3.76; H12 1.67 -1.94 5.08; C13 1.62 -0.88 3.17; H14 1.47 -1.04 2.10; C15 2.04 0.38 3.68; H16 2.59 0.44 4.63; H17 2.26 1.19 2.97; C18 -0.83 1.71 5.28; H19 -1.57 2.35 4.79; H20 0.06 2.23 5.65; C21 -1.26 0.51 5.89; H22 -2.30 0.19 5.76; C23 -0.31 -0.39 6.40; H24 0.64 -0.02 6.79; H25 -0.62 -1.38 6.73; Si(s) -1.98 -0.34 0.25; Si(s) -0.71 2.84 0.27"}}, "notes": ["Rh(CH2CHCH2)3* is taken as it lands from the gas, with no full bond from its Rh to the slab. A form with one may be much lower, and may be the one in which it lands on another face."], "run_times": ["a search for a fragment's poses with the learned potential PET-MAD (121 atoms): 982 s on 16 vCPUs (AMD EPYC).", "a search for a step's saddles with the learned potential PET-MAD (121 atoms): 2,801 s on 16 vCPUs (AMD EPYC).", "rev-vdW-DF2 search for a saddle and its ends in our DFT code, with the learned potential PET-MAD choosing the steps, 2 runs (121 atoms): 1,045 to 3,428 s each on 16 vCPUs (AMD EPYC, Intel Xeon).", "rev-vdW-DF2 relaxation of a slab in our DFT code (96 atoms): 34 s on 16 vCPUs (AMD EPYC).", "rev-vdW-DF2 single point on a slab in our DFT code, with a search for lower electronic states, 3 runs (96 to 121 atoms): 38 to 483 s each on 16 vCPUs (AMD EPYC).", "r²SCAN+rVV10 single point on a slab in our DFT code, with a search for lower electronic states, 2 runs (96 to 121 atoms): 160 to 191 s each on 16 vCPUs (AMD EPYC).", "optB88-vdW single point on a slab in our DFT code, with a search for lower electronic states, 2 runs (96 to 121 atoms): 39 to 48 s each on 16 vCPUs (AMD EPYC).", "RPBE single point on a slab in our DFT code, with a search for lower electronic states, 2 runs (96 to 121 atoms): 37 to 42 s each on 16 vCPUs (AMD EPYC).", "searches for saddles and their ends with a learned potential, and not DFT (121 atoms): 103 s on one shared H100.", "rev-vdW-DF2 force constants of an adsorbate by finite differences in our DFT code, 5 runs (121 atoms): 671 to 2,093 s each on 16 vCPUs (AMD EPYC, Intel Xeon)."]}